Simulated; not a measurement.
{"formula": "CuAlS2", "space_group": "I-42d", "property": "point defect", "of": {"defect": "Cu on Al's site"}, "method": {"name": "HSE06 supercell at one k-point, with the atoms held where r²SCAN left them after a search in PBEsol, and corrected for its size", "program": "VASP 6.6.1, with our DFT code for the band gap and the permittivities, and pydefect 0.10.1 for the correction", "known_error": "This sort of defect wasn't checked systematically, but donors' levels deeper than 0.1 eV were 0.3 eV from measured ones on average, and anion vacancies' 0.5 eV."}, "notes": ["Charges from +2 to −4 were calculated, in a supercell of 48 atoms whose images lie 9.9 Å apart. There, at one mean-value k-point, away from Γ, VASP relaxed 22 defect structures with PBEsol, and then, with r²SCAN, the best at each charge that the defect held. A relaxation stops, often at its first step in the second functional, once it is predicted to gain under 4 meV more in the first or 8 meV in the second, and that gain is counted. One that runs out of steps may have up to 50 meV left. The size correction (after Kumagai and Oba) uses a static permittivity of 7.8 to 8.1 by axis.", "Where Cu has a partly filled d or f shell, its levels are less sure, since its structures and spins are r²SCAN's, and a hybrid too can misplace such a shell.", "Each charge's spin was chosen in PBEsol, at a k-point that splits degenerate levels, so a higher one may be the true one. Only the nearest neighbours are listed, so longer bonds may be left out.", "The remaining notes are on the crystal's structure and ground state.", "r²SCAN puts Cu's and Ag's filled d levels too high, so such a compound's gap is typically 0.6 to 1.1 eV too narrow, and can close."], "caution": "Some of these results are doubtful; see the notes after them.", "structure": {"cell": {"a": 5.294, "c": 10.478}, "sites": [["Cu", "4a", 0, 0, 0], ["Al", "4b", 0, 0, 0.5], ["S", "8d", 0.2568, 0.25, 0.125]], "relaxed_in": "r²SCAN", "starting_structure": "a measured one from the Crystallography Open Database"}, "values": {"host_band_gap_eV": 3.16, "stable_charges": [0, -1, -2], "transition_levels": [{"charges": "0/-1", "above_valence_band_eV": 0.58, "below_conduction_band_eV": 2.57}, {"charges": "-1/-2", "above_valence_band_eV": 1.48, "below_conduction_band_eV": 1.68}]}, "ground_state": {"method": "r²SCAN", "program": "our DFT code", "energy_above_hull_meV_per_atom": 0, "magnetic_order": "none"}, "notes_on_the_results": {"notes": ["VASP then ran HSE06 on five of the defect's structures and on the perfect cell, with the atoms held. Those are the states that were stable in r²SCAN or might become so, and the hybrid hasn't tested any other charge. The valence-band top is the perfect cell's highest level, moved by r²SCAN's step from its k-point to the true top, and the gap of 3.2 eV is HSE06's by our DFT code.", "As the Fermi level rises through the gap, the defect's charge goes from 0 to −1, then −2. (0/−1) lies 0.58 eV above the valence-band top and 2.57 eV below the conduction-band bottom. (−1/−2) lies 1.48 eV above the valence-band top and 1.68 eV below the conduction-band bottom. No positive state was found to be stable in the gap (though the crossing (+1/0) lies only 0.06 eV inside the valence band).", "Counting from the valence-band top, the study from r²SCAN's energies, in the same gap, has (0/−1) at 1.17 eV; (−1/−2) at 1.86 eV.", "At a charge of −2, it has 4 S at 2.29 Å, where Al had 4 S at 2.26 Å. At a charge of −1, with one unpaired electron and 39% of the atoms' spin on one Cu, it has 4 S at 2.27 to 2.31 Å, where Al had 4 S at 2.26 Å. At a charge of 0, with two unpaired electrons, it has 4 S at 2.28 Å, where Al had 4 S at 2.26 Å.", "HSE06 often makes so wide a gap too narrow, by a few tenths of an eV or, in the widest, by over 2 eV, so levels may lie further from one edge or both than is given, and one just inside the true gap may be missed."]}, "run_times": {"this_property": ["Our DFT code, r²SCAN single point (8 atoms, 75 k-points): 2 s on 4 vCPUs (AMD EPYC).", "Our DFT code, HSE06 single point with band energies (8 atoms, 75 k-points, bands at 2 k-points): 17 s on 16 vCPUs (AMD EPYC).", "Our DFT code, r²SCAN single point with band energies (8 atoms, 147 k-points, bands at 4 k-points): 3 s on 4 vCPUs (AMD EPYC).", "Our DFT code, r²SCAN DFPT Γ-point phonons, permittivity and Born charges with their ground state (8 atoms, 5×5×5 k-mesh, 6×6×6 k-mesh for the field's response in a reduced basis): 66 s on 16 vCPUs (AMD EPYC).", "pydefect, finite-size charge corrections, 34 runs: 2 to 3 s each on 4 vCPUs, summing to 72 s.", "Its runs, timed or not, include those on the perfect crystal, and the semilocal search for the defect's structures."]}}